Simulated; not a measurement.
{"material": "Al0.75Sc0.25N with As on 8.33% of the anion sites, stress-free", "series": ["Wurtzites with 4 As on anion sites, in a cell of 48 formula units, stress-free: the host changes", "Al0.75Sc0.25N with n As on anion sites, in a cell of 48 formula units, stress-free: the number n changes"], "method": "Plane-wave PAW DFT in our DFT code, with static nuclei, in a neutral periodic cell of 48 formula units, Al36Sc12N44As4. Structures were searched with the learned potential PET-MAD, which also proposed the steps, and relaxed on r²SCAN+rVV10's forces at the k-point (¼, ¼, ¼). Values in r²SCAN, PBEsol and LDA are each relaxed again in that functional, on its own lattice, and HSE06's are single points on the r²SCAN+rVV10 structures. Energies, gaps and charges are taken on four k-points that include Γ, after a search for lower electronic states, which also tries spin in the main method, and in the others if the gap is narrow. A gap is between the last filled and the first empty level there, a defect's included. The smooth cutoff is centred at 570 eV, or 510 eV in HSE06. The cell's size and c/a are free, and it keeps its hexagonal or cubic shape. The cations are in one fixed quasi-random arrangement. VASP 6.6.1 repeated the r²SCAN+rVV10 points at (¼, ¼, ¼) and 600 eV. Coordinations are Hoppe's effective ones, with their weighted bond lengths. PET-MAD tried each compensating vacancy or guest anion on each site in turn, separately in each stress-free phase. The layered structure is the wurtzite's own cell, relaxed with each column's mean buckling held at zero, so it needn't be a minimum. Rock salt and zinc blende have a quasi-random arrangement of their own. Two cells' levels are lined up by the mean electrostatic potential at their N atoms. There is no vibrational, surface or interface energy.", "known_errors": ["The checks against measurements give mean differences, for r²SCAN+rVV10 unless another method is named. Our marks were set beforehand. A value's is in brackets, and changes between compositions or stresses have to be within 50% of their size, with 80% going the right way.", "The lattice constant a, against AlScN and GaScN films: 0.8% off on 13 values (mark 1%); the changes are 31% off; 9 of 9 go the right way. This met our marks.", "The ratio c/a, against AlScN, AlBN, GaScN and ZnMgO films: 0.9% off on 20 values (mark 1.5%); the changes are 33% off; 12 of 12 go the right way. This met our marks.", "The HSE06 gap, against AlScN, AlBN, AlYN and ZnMgO films: 12% off on 13 values (mark 10%); the changes are 39% off; 7 of 8 go the right way. This missed our marks.", "The dopant's share past which rock salt is lower than wurtzite, against where it first appears in films: 33% off on 4 values (mark 25%). This missed our marks. It's 49% against 35 to 40% in AlScN, 37% against 58% in ZnMgO, and 19% against 30% in AlCrN.", "Other dopants weren't checked, nor the effects of vacancies or strain.", "VASP's r²SCAN+rVV10 differs by 1% on 7 energies (of 339 meV per formula unit on average).", "In undoped crystals, on 33 energies (of 350 meV per formula unit on average), the differences from the RPA are 3% for r²SCAN+rVV10, 5% for r²SCAN, 9% for PBEsol, 6% for LDA and 4% for HSE06.", "A doped cell's stress-free phases are searched twice, the second time harder. So a lower form may remain.", "Another quasi-random arrangement of the dopants changed 36 energies between phases by 5% on average, and 27 meV per formula unit at most."], "energy_over_the_wurtzite_phase_meV_per_formula_unit": {"layered hexagonal (held flat)": {"r²SCAN+rVV10": 234.3, "r²SCAN": 242.1, "PBEsol": 190.5, "LDA": 187.9, "HSE06": 233.9, "r²SCAN+rVV10 in VASP": 234.5, "methods_agree_on_the_sign": "yes"}, "rock salt": {"r²SCAN+rVV10": 307.2, "r²SCAN": 341.6, "PBEsol": 221.1, "LDA": 210.9, "HSE06": 308.3, "r²SCAN+rVV10 in VASP": 304.0, "methods_agree_on_the_sign": "yes"}, "zinc blende": {"r²SCAN+rVV10": 112.0, "r²SCAN": 111.2, "PBEsol": 104.2, "LDA": 108.4, "HSE06": 113.7, "r²SCAN+rVV10 in VASP": 111.2, "methods_agree_on_the_sign": "yes"}}, "lowest_of_these": {"r²SCAN+rVV10": "wurtzite", "r²SCAN": "wurtzite", "PBEsol": "wurtzite", "LDA": "wurtzite", "HSE06": "wurtzite", "r²SCAN+rVV10 in VASP": "wurtzite"}, "changes": {"from": "AlN with Sc on 25% of the cation sites, stress-free", "the layered hexagonal (held flat) phase's energy over the wurtzite phase's, in meV per formula unit": {"r²SCAN+rVV10": 122.7, "r²SCAN": 119.8, "PBEsol": 115.7, "LDA": 121.5, "HSE06": 124.2, "methods_agree_on_the_sign": "yes"}, "the rock salt phase's energy over the wurtzite phase's, in meV per formula unit": {"r²SCAN+rVV10": 149.5, "r²SCAN": 139.2, "PBEsol": 146.6, "LDA": 157.5, "HSE06": 148.0, "methods_agree_on_the_sign": "yes"}, "the zinc blende phase's energy over the wurtzite phase's, in meV per formula unit": {"r²SCAN+rVV10": 12.2, "r²SCAN": 12.3, "PBEsol": 10.8, "LDA": 11.9, "HSE06": 10.0, "methods_agree_on_the_sign": "yes"}, "the wurtzite phase's gap, in eV": {"r²SCAN+rVV10": -2.03, "r²SCAN": -2.04, "PBEsol": -1.94, "LDA": -1.96, "HSE06": -2.34, "methods_agree_on_the_sign": "yes"}, "the wurtzite phase's last filled and first empty levels, in eV": {"HSE06": [1.58, -0.75]}}, "phases": {"wurtzite": {"search": "PET-MAD relaxed 251 starts, of which 251 kept this phase, and r²SCAN+rVV10 refined 9.", "r²SCAN+rVV10": {"a_A": 3.3, "c_A": 5.051, "c_over_a": 1.531, "mean_u": 0.396, "least_and_most_buckling_of_a_column_A": [0.11, 0.66], "volume_per_cation_site_A3": 23.81, "by_element": {"Al": {"coordination": 3.7, "bond_A": 1.909, "bader_charge_e": 2.48}, "Sc": {"coordination": 3.8, "bond_A": 2.119, "bader_charge_e": 1.87}, "N": {"coordination": 3.8, "bond_A": 1.936, "bader_charge_e": -2.35}, "As": {"coordination": 4.3, "bond_A": 2.426, "bader_charge_e": -2.07}}}, "r²SCAN": {"a_A": 3.303, "c_A": 5.064}, "PBEsol": {"a_A": 3.305, "c_A": 5.04}, "LDA": {"a_A": 3.279, "c_A": 4.993}, "gap_eV": {"r²SCAN+rVV10": 1.9, "r²SCAN": 1.93, "PBEsol": 1.49, "LDA": 1.44, "HSE06": 2.47}, "lowest_sites_found": [{"what": "As", "bonded_sites": ["Al", "Al", "Al", "Sc"]}, {"what": "As", "bonded_sites": ["Al", "Al", "Al", "Sc"]}, {"what": "As", "bonded_sites": ["Al", "Al", "Al", "Sc"]}, {"what": "As", "bonded_sites": ["Al", "Al", "Sc", "Sc"]}]}, "layered hexagonal (held flat)": {"r²SCAN+rVV10": {"a_A": 3.45, "c_A": 4.445, "c_over_a": 1.288, "mean_u": 0.5, "least_and_most_buckling_of_a_column_A": [0.0, 0.0], "volume_per_cation_site_A3": 22.91, "by_element": {"Al": {"coordination": 3.8, "bond_A": 1.946, "bader_charge_e": 2.49}, "Sc": {"coordination": 4.3, "bond_A": 2.135, "bader_charge_e": 1.85}, "N": {"coordination": 4.0, "bond_A": 1.977, "bader_charge_e": -2.36}, "As": {"coordination": 4.6, "bond_A": 2.394, "bader_charge_e": -2.02}}}, "r²SCAN": {"a_A": 3.454, "c_A": 4.458}, "PBEsol": {"a_A": 3.461, "c_A": 4.412}, "LDA": {"a_A": 3.435, "c_A": 4.362}, "gap_eV": {"r²SCAN+rVV10": 1.35, "r²SCAN": 1.38, "PBEsol": 0.98, "LDA": 0.91, "HSE06": 1.9}, "last_filled_and_first_empty_levels'_shifts_from_the_wurtzite_phase_eV": {"HSE06": [0.64, 0.06]}}, "rock salt": {"search": "PET-MAD relaxed 251 starts, of which 251 kept this phase, and r²SCAN+rVV10 refined 10.", "r²SCAN+rVV10": {"a_A": 4.332, "volume_per_cation_site_A3": 20.32, "by_element": {"Al": {"coordination": 4.8, "bond_A": 2.017, "bader_charge_e": 2.49}, "Sc": {"coordination": 5.3, "bond_A": 2.2, "bader_charge_e": 1.88}, "N": {"coordination": 5.0, "bond_A": 2.047, "bader_charge_e": -2.36}, "As": {"coordination": 5.6, "bond_A": 2.488, "bader_charge_e": -2.1}}}, "r²SCAN": {"a_A": 4.343}, "PBEsol": {"a_A": 4.326}, "LDA": {"a_A": 4.287}, "gap_eV": {"r²SCAN+rVV10": 1.22, "r²SCAN": 1.28, "PBEsol": 0.75, "LDA": 0.66, "HSE06": 1.81}, "last_filled_and_first_empty_levels'_shifts_from_the_wurtzite_phase_eV": {"HSE06": [0.71, 0.05]}, "lowest_sites_found": [{"what": "As", "bonded_sites": ["Al", "Al", "Al", "Al", "Al", "Sc"]}, {"what": "As", "bonded_sites": ["Al", "Al", "Al", "Sc", "Sc", "Sc"]}, {"what": "As", "bonded_sites": ["Al", "Al", "Al", "Al", "Al", "Sc"]}, {"what": "As", "bonded_sites": ["Al", "Al", "Al", "Al", "Al", "Sc"]}]}, "zinc blende": {"search": "PET-MAD relaxed 251 starts, of which 251 kept this phase, and r²SCAN+rVV10 refined 17.", "r²SCAN+rVV10": {"a_A": 4.578, "volume_per_cation_site_A3": 23.99, "by_element": {"Al": {"coordination": 3.7, "bond_A": 1.912, "bader_charge_e": 2.46}, "Sc": {"coordination": 3.8, "bond_A": 2.104, "bader_charge_e": 1.86}, "N": {"coordination": 3.8, "bond_A": 1.938, "bader_charge_e": -2.34}, "As": {"coordination": 4.0, "bond_A": 2.391, "bader_charge_e": -2.06}}}, "r²SCAN": {"a_A": 4.585}, "PBEsol": {"a_A": 4.581}, "LDA": {"a_A": 4.543}, "gap_eV": {"r²SCAN+rVV10": 1.99, "r²SCAN": 2.02, "PBEsol": 1.54, "LDA": 1.53, "HSE06": 2.46}, "last_filled_and_first_empty_levels'_shifts_from_the_wurtzite_phase_eV": {"HSE06": [-0.14, -0.16]}, "lowest_sites_found": [{"what": "As", "bonded_sites": ["Al", "Al", "Al", "Al"]}, {"what": "As", "bonded_sites": ["Al", "Al", "Al", "Al"]}, {"what": "As", "bonded_sites": ["Al", "Al", "Sc", "Sc"]}, {"what": "As", "bonded_sites": ["Al", "Al", "Sc", "Sc"]}]}}, "r²SCAN+rVV10_structure_of_the_wurtzite_phase": {"cell_A": [[9.899, 0.0, 0.0], [0.0, 11.43, 0.0], [0.0, 0.0, 10.103]], "fractional_positions": {"Al": "0.9959 0.0043 0.0046; 0.1547 0.2572 0.9945; 0.9951 0.1602 0.2520; 0.1313 0.4055 0.2592; 0.9867 0.0053 0.5076; 0.1186 0.2602 0.5173; 0.9887 0.1688 0.7598; 0.1502 0.4198 0.7533; 0.9956 0.5000 0.0015; 0.9955 0.6663 0.2537; 0.1248 0.9052 0.2644; 0.9869 0.5029 0.5097; 0.1206 0.7584 0.5223; 0.9830 0.6632 0.7560; 0.1486 0.9220 0.7482; 0.3301 0.2009 0.2246; 0.5376 0.3953 0.2722; 0.5428 0.2523 0.5222; 0.3325 0.5026 0.9707; 0.5141 0.7516 0.9887; 0.5408 0.9075 0.2685; 0.5465 0.7557 0.5216; 0.5161 0.9133 0.7476; 0.8363 0.2477 0.0053; 0.6738 0.1582 0.2576; 0.6829 0.0014 0.5102; 0.8332 0.2509 0.5075; 0.6819 0.1636 0.7574; 0.8383 0.4161 0.7577; 0.6701 0.5005 0.9988; 0.8362 0.7494 0.0074; 0.8372 0.9160 0.2588; 0.6860 0.5043 0.5134; 0.8343 0.7523 0.5057; 0.6841 0.6694 0.7616; 0.8395 0.9153 0.7551", "Sc": "0.1471 0.7550 0.9773; 0.3316 0.0017 0.9539; 0.5068 0.2590 0.9866; 0.3331 0.9539 0.4920; 0.3261 0.1740 0.7249; 0.5110 0.4243 0.7353; 0.3321 0.7092 0.2044; 0.3258 0.4611 0.4854; 0.3324 0.6729 0.7285; 0.6751 0.9958 0.0009; 0.8370 0.4084 0.2487; 0.6714 0.6610 0.2454", "N": "0.9896 0.0015 0.1960; 0.1473 0.2520 0.1863; 0.9854 0.1641 0.4442; 0.1251 0.4089 0.4448; 0.9919 0.0088 0.6953; 0.1335 0.2608 0.7011; 0.9948 0.1677 0.9473; 0.1584 0.4226 0.9407; 0.0003 0.5081 0.1901; 0.1336 0.7586 0.1861; 0.9865 0.6632 0.4481; 0.1273 0.9089 0.4528; 0.9937 0.5040 0.6979; 0.1361 0.7573 0.7116; 0.9770 0.6545 0.9406; 0.1459 0.9304 0.9319; 0.5172 0.2444 0.1989; 0.5382 0.4085 0.4643; 0.3330 0.9803 0.7085; 0.5253 0.2439 0.7079; 0.3193 0.1851 0.9387; 0.5054 0.4359 0.9363; 0.5248 0.7673 0.1766; 0.5397 0.9074 0.4559; 0.3156 0.4894 0.6961; 0.5298 0.7519 0.7048; 0.3415 0.6715 0.9535; 0.5104 0.9070 0.9302; 0.6817 0.9992 0.2095; 0.8336 0.2333 0.1934; 0.6814 0.1622 0.4505; 0.8339 0.4139 0.4573; 0.6782 0.0012 0.7012; 0.8334 0.2527 0.6973; 0.6839 0.1687 0.9416; 0.8347 0.4121 0.9506; 0.6665 0.4868 0.1866; 0.8430 0.7569 0.1968; 0.6830 0.6628 0.4546; 0.8357 0.9150 0.4501; 0.6922 0.5125 0.7005; 0.8354 0.7553 0.6955; 0.6763 0.6654 0.9520; 0.8491 0.9072 0.9432", "As": "0.3329 0.9914 0.2094; 0.3298 0.1831 0.4591; 0.3391 0.4873 0.2103; 0.3329 0.6882 0.4578"}}, "run_times": ["one phase's search with PET-MAD, and its r²SCAN+rVV10 relaxations in our DFT code, 6 runs (96 atoms): 658 to 3,147 s each on 8 vCPUs (AMD EPYC 9755, Intel Xeon).", "one route's r²SCAN+rVV10 relaxations and elastic bands in our DFT code, with starts and steps from PET-MAD (96 atoms): 1,146 s on 8 vCPUs (Intel Xeon 6975P-C).", "r²SCAN+rVV10 single points in our DFT code, with a search for lower electronic states and Bader charges (96 atoms): 657 s on 8 vCPUs (AMD EPYC 9755).", "the phases, bands and saddle relaxed again in r²SCAN, in our DFT code, with steps from PET-MAD (96 atoms): 498 s on 8 vCPUs (AMD EPYC 9755).", "r²SCAN single points in our DFT code, with a search for lower electronic states (96 atoms): 335 s on 8 vCPUs (AMD EPYC 9755).", "the phases, bands and saddle relaxed again in PBEsol, in our DFT code, with steps from PET-MAD (96 atoms): 533 s on 8 vCPUs (AMD EPYC 9755).", "PBEsol single points in our DFT code, with a search for lower electronic states (96 atoms): 69 s on 8 vCPUs (AMD EPYC 9755).", "the phases, bands and saddle relaxed again in LDA, in our DFT code, with steps from PET-MAD (96 atoms): 630 s on 8 vCPUs (AMD EPYC 9755).", "LDA single points in our DFT code, with a search for lower electronic states (96 atoms): 143 s on 8 vCPUs (AMD EPYC 9755).", "HSE06 single points in our DFT code, with a search for lower electronic states (96 atoms): 81 s on one H100."]}